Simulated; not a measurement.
{"formula": "La2PdZn7", "space_group": "P-4m2", "property": "plasma frequency and Fermi velocity", "method": {"name": "r²SCAN", "program": "The DFT code and BoltzTraP2 26.3.1", "known_error": "In our tests on 28 metals, its plasma frequencies missed the measured ones by 13% in the median and were mostly too high, most of all in the magnets Fe and FeSn, at 1.7 and 2.6 times the measured."}, "notes": ["BoltzTraP2 interpolated the bands from 1680 irreducible k-points. The sums over the Fermi surface are at 300 K, without spin–orbit coupling. The plasma frequency is Drude's, unscreened. All electrons are taken to have one mean free path λ, which isn't calculated. Correlations that make electrons heavier are left out."], "structure": {"cell": {"a": 4.395, "c": 10.011}, "sites": [["La", "2g", 0, 0.5, 0.2457], ["Pd", "1a", 0, 0, 0], ["Zn", "1b", 0.5, 0.5, 0], ["Zn", "1c", 0.5, 0.5, 0.5], ["Zn", "1d", 0, 0, 0.5], ["Zn", "2g", 0, 0.5, 0.6274], ["Zn", "2g", 0, 0.5, 0.8738]], "relaxed_in": "r²SCAN", "starting_structure": "a calculated one from the Alexandria database"}, "values": {"plasma_frequency_eV": 4.28, "rms_fermi_velocity_1e5_m_per_s": 4.72, "resistivity_times_mean_free_path_1e-16_ohm_m2": 13.7, "lowest_plasma_frequency_eV": 3.5, "highest_plasma_frequency_eV": 4.62, "resistivity_times_mean_free_path_along_best_axis_1e-16_ohm_m2": 11.5, "resistivity_times_mean_free_path_along_worst_axis_1e-16_ohm_m2": 22.3}, "ground_state": {"method": "r²SCAN", "program": "dft", "energy_above_hull_meV_per_atom": 31, "magnetic_order": "none"}, "notes_on_the_results": {"notes": ["The plasma frequency is 4.62 eV in the ab plane and 3.50 along c, with a root mean square of 4.28. On their own k-mesh, these sums have 0.61 states per eV and atom at the Fermi level.", "The resistivity times λ is 11.5 × 10⁻¹⁶ Ω m² in the ab plane and 22.3 along c, with a harmonic mean of 13.7."]}, "run_times": {"this_property": ["r²SCAN single point with band energies (10 atoms, 256 k-points, bands at 50 k-points): 43 s on 4 vCPUs (Intel Xeon).", "r²SCAN single point with band energies, 8 runs (10 atoms, 256 k-points): from 16 s (bands at 320 k-points) to 88 s (bands at 1,680 k-points) on 16 vCPUs, summing to 5.3 min.", "BoltzTraP2, band interpolation and Boltzmann transport, 5 runs (10 atoms, 8 bands): from 5 s (50 irreducible k-points) to 25 s (1,680 irreducible k-points) on 4 vCPUs (AMD EPYC), summing to 49 s.", "Together these used 91 vCPU-minutes."]}}